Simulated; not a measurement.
{"formula": "Ba2MgAu3", "space_group": "Fmmm", "property": "optical response and colour of a metal", "method": {"name": "r²SCAN", "program": "dft", "known_error": "In our tests on 21 metals, its reflectance near 633 nm missed the measured one by 4 percentage points in the median, but by 19 to 28 in copper, TiN and AuAl₂, and in an earlier test by 38 in VN."}, "notes": ["The spectrum is that of independent particles, without local fields or spin–orbit coupling. The free electrons' damping isn't calculated, but taken as 0.1 eV. The transitions between bands are smeared by 0.1 eV, and their lifetimes, which would smooth peaks and dips, are left out.", "A reflectance is a flat surface's at normal incidence, and the colour is that of its mirror reflection in daylight. They and ε are means over polarisations. The film is free-standing and has that mean ε, and the sunlight is AM1.5G. The sphere is far smaller than the wavelength, and a value for a range is a mean over photon energy.", "r²SCAN puts the filled d bands of Au too high, so any transitions from them begin too low, in a true metal by some tenths of an eV.", "The lowest plasmon is taken as the first energy at which ε₁ rises through zero with an ε₂ under 2, or under 5 if that zero is sharp. The strongest peak of energy loss can lie far higher."], "values": {"unscreened_plasma_energy_of_free_electrons_eV": 4.16, "least_unscreened_plasma_energy_over_polarisations_eV": 3.1, "polarisation_of_plasmon_and_onset": "along c", "lowest_plasmon_eV": 7.28, "interband_onset_eV": null, "reflectance_percent": {"450 nm": 38, "550 nm": 56, "633 nm": 59, "650 nm": 59}, "permittivity_at_633_nm": {"ε1": -7.6, "ε2": 12}, "interband_ε2": {"0.5 eV": 24, "0.75 eV": 19, "1 eV": 22, "1.25 eV": 18, "1.5 eV": 15, "2 eV": 11, "3 eV": 4.8, "5 eV": 5.4}, "plasmonic_quality_−ε1/ε2_at_633_nm": 0.66, "colour_CIELAB": {"L*": 80, "a*": -4, "b*": 15, "C*": 15}, "sunlight_absorbed_by_an_opaque_piece_percent": 42, "daylight_through_a_10_nm_film_percent": 45, "width_of_hyperbolic_range_eV": 0.0, "absorption_of_a_small_sphere_in_water_um2_per_um3": {"400 to 700 nm": 36, "700 to 1350 nm": 8.7}, "mean_interband_ε2_from_800_to_2500_nm": 19}, "structure": {"cell": {"a": 8.881, "b": 9.633, "c": 16.567}, "sites": [["Ba", "8f", 0.25, 0.25, 0.25], ["Ba", "8g", 0.2394, 0, 0], ["Mg", "8i", 0, 0, 0.3341], ["Au", "8i", 0, 0, 0.1728], ["Au", "16m", 0, 0.2395, 0.4138]], "relaxed_in": "r²SCAN", "starting_structure": "a calculated one from the Alexandria database"}, "ground_state": {"method": "r²SCAN", "program": "dft", "energy_above_hull_meV_per_atom": 75, "magnetic_order": "none"}, "notes_on_the_results": {"notes": ["The free electrons' plasma energy is 4.16 eV (3.1 along a, 4.6 along b and 4.6 along c). The plasmon is given for light polarised along c, where the crystal conducts best. That polarisation's ε₁ first rises through zero at 3.55 eV, but with an ε₂ of 4.6 that is too damped to count as a plasmon. With such a loss a zero counts only if its width is under a fifth of its energy, and this one's width is 2.07 eV. The lowest zero that is sharp, or has little loss, is the plasmon at 7.28 eV. By axis, the lowest plasmons are: 7.85 eV (a zero at 2.44 eV is too damped) along a, 7.26 eV (a zero at 4.23 eV is too damped) along b and 7.28 eV (a zero at 3.55 eV is too damped) along c.", "Up to 8 eV, the mean ε₂ of the transitions between bands has a local peak of 5.6 at 5.1 eV. For light polarised along c, the ε₂ of the transitions between bands is already over 1 at 0.3 eV, the lowest energy that is looked at, so no onset is given. A clear window, in which it stays under 1 just above the plasmon, is looked for only where the plasmon lies under 5 eV.", "At 633 nm, by axis, ε is −1.8 + 6.9i along a, −10 + 14i along b and −11 + 14i along c. Depending on the polarisation, it reflects 43% along a, 66% along b and 67% along c, a contrast of 24 points.", "Between 0.5 and 5 eV, a small sphere of it in water absorbs with its most prominent peak at 2.68 eV, where its cross-section for each volume is 58 μm² per μm³ and ε is −3.6 + 3.6i for the polarisation that absorbs most. The sphere's plasmon needs ε₁ near −3.5 and a small ε₂.", "From 2.44 eV to 4.25 eV, ε₁ is negative for one polarisation and positive for another, and that is the widest of several such stretches. But to count as hyperbolic it has to be larger in size than ε₂ in both, and no such range is 0.05 eV wide. Within that stretch it comes nearest at 3.16 eV, where ε is 1.5 + 3.3i along a, −1.3 + 3.9i along b and −2.1 + 4.3i along c."]}, "run_times": {"this_property": ["r²SCAN single point with independent-particle optics (12 atoms, 192 k-points, 48-point k-mesh for the optics, 206 bands, k·p interpolation between the k-points): 4.3 min on 4 vCPUs (Intel Xeon)."]}}